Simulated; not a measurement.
{"formula": "Lu3TaO7", "space_group": "Cmcm", "property": "Bader charges", "method": {"name": "r²SCAN, with Bader's analysis of the density", "program": "our DFT code", "known_error": "In our tests on over 100 crystals, our DFT code's and VASP's mean charges of an element differed by 0.01 e in the median, and by about 0.3 e at most, in perchlorates, where our DFT code's match a calculation with all the electrons."}, "notes": ["Sites are numbered by element in the order of the structure's list, and are given only where an element's atoms differ by 0.05 e or more.", "A Bader charge is not an oxidation state: in a salt it's usually smaller, and in an alloy it also counts how the atoms share the space.", "Our own script averages the atoms' charges, and gives any maximum of the density on a bond between two like atoms of a non-metal or metalloid to those atoms.", "The values leave out spin–orbit coupling.", "The remaining notes are on the crystal's structure and ground state.", "In a wide-gap oxide of Ti, V, Nb, Ta, Mo or W, the gap in r²SCAN is typically 0 to 15% below the measured edge of absorption, by our tests."], "values": {"mean_charges_e": {"Lu": 2.24, "Ta": 3.03, "O": -1.39}, "charges_of_unlike_sites_e": {"O1": -1.35, "O2": -1.45, "O3": -1.38}, "mean_basin_volumes_Å3": {"Lu": 12.0, "Ta": 8.6, "O": 13.3}}, "structure": {"cell": {"a": 10.368, "b": 7.22, "c": 7.358}, "sites": [["Lu", "4a", 0, 0, 0], ["Lu", "8g", 0.2305, 0.2848, 0.25], ["Ta", "4b", 0, 0.5, 0], ["O", "4c", 0, 0.414, 0.25], ["O", "8g", 0.1332, 0.0208, 0.25], ["O", "16h", 0.1306, 0.3053, 0.5372]], "relaxed_in": "r²SCAN", "starting_structure": "a calculated one from the Materials Project"}, "ground_state": {"method": "r²SCAN", "program": "our DFT code", "energy_above_hull_meV_per_atom": 47, "magnetic_order": "none"}, "notes_on_the_results": {"notes": ["The remaining notes are on the crystal's structure and ground state.", "Another structure of this formula, one built by analogy with a form of Er₃TaO₇, in space group P-1, lies 38 meV per atom below the crystal."]}, "run_times": {"this_property": ["Our DFT code, r²SCAN single point with Bader charges (22 atoms, 144 k-points): 42 s on 4 vCPUs (AMD EPYC)."]}}